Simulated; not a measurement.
{"formula": "Ag2BeCl4", "space_group": "I-42m", "property": "effective masses", "method": {"name": "r²SCAN+rVV10 without spin–orbit coupling or phonons, as the bare bands' conductivity masses, averaged over each edge's carriers at 300 K", "program": "The DFT code and BoltzTraP2 26.3.1", "known_error": "In our tests against HSE06 with spin–orbit coupling, r²SCAN's mean masses were 8% off for the electrons of 12 semiconductors and 13% off for the holes of nine, which were mostly too light."}, "notes": ["A carrier's mass is the harmonic mean over directions.", "The distance to the next band is the least at one k-point, among the states within 0.1 eV of the edge.", "Coordinates of k are in the reciprocal axes of the conventional cell.", "The remaining notes are on the crystal's structure and ground state.", "r²SCAN+rVV10 puts Cu's and Ag's filled d levels too high, so such a compound's gap is typically 1 to 2 eV too narrow, and can close."], "caution": "The crystal's structure or ground state is in some doubt; see the notes after the results.", "structure": {"cell": {"a": 6.652, "c": 6.597}, "sites": [["Ag", "4c", 0, 0.5, 0], ["Be", "2a", 0, 0, 0], ["Cl", "8i", 0.1784, 0.1784, 0.1735]], "relaxed_in": "r²SCAN+rVV10", "starting_structure": "a calculated one from the Alexandria database"}, "values": {"electron_mass_mₑ": 0.41, "electron_masses_by_direction_mₑ": {"in the ab plane": 0.37, "along c": 0.52}, "electron_density_of_states_mass_mₑ": 0.41, "effective_density_of_conduction_states_at_300_K_per_cm3": 6.5e+18, "conduction_bottom_at": "Γ", "distance_to_the_next_conduction_band_eV": 2.39, "hole_mass_mₑ": 2.7, "hole_masses_by_direction_mₑ": {"in the ab plane": 2.2, "along c": 4.7}, "hole_density_of_states_mass_mₑ": 7.0, "effective_density_of_valence_states_at_300_K_per_cm3": 4.6e+20, "valence_top_at": "zone-boundary point k = (0.5, 0.5, 0)", "distance_to_the_next_valence_band_eV": 0.14}, "ground_state": {"method": "r²SCAN+rVV10", "program": "dft", "energy_above_hull_meV_per_atom": 37, "magnetic_order": "none"}, "notes_on_the_results": {"notes": ["The remaining notes are on the crystal's structure and ground state.", "The crystal's relaxation moved far from the starting structure.", "The crystal's strongest bonds, judged by their lengths, formed layers before its relaxation, and now form a three-dimensional network."]}, "run_times": {"this_property": ["r²SCAN+rVV10 single point with band energies, 3 runs (7 atoms, 4×4×4 k-mesh): from 6 s (bands at 1 k-point) to 16 s (bands at 40 k-points) on 4 vCPUs (Intel Xeon), summing to 34 s.", "r²SCAN+rVV10 single point with band energies, 4 runs (7 atoms, 4×4×4 k-mesh): from 11 s to 17 s (both of those: bands at 320 k-points) on 16 vCPUs (Intel Xeon), summing to 54 s.", "BoltzTraP2, band interpolation and Boltzmann transport (7 atoms, 4 bands, 536 irreducible k-points): 15 s on 4 vCPUs (Intel Xeon).", "Together these used 18 vCPU-minutes."]}}